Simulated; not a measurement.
{"formula": "MnTi2S6", "space_group": "P-3m1", "property": "orbital make-up of the electronic states", "method": {"name": "r²SCAN+rVV10, with Löwdin's projections of the states", "program": "our DFT code", "known_error": "In our tests on 61 crystals, our DFT code and VASP agreed within 0.05 eV on a centre and 1 point on a share nine times in ten, but another choice of orbitals often changes a share by 10 to 60% of itself, and typically moves a centre by 0.1 eV, or by 0.3 for an early metal's d and 0.7 for a metal's p."}, "notes": ["Our DFT code projects the states on free atoms' orbitals, made orthogonal by Löwdin's method, and our own script averages over energy, so counts and shares are approximate.", "A shell's centre is the mean energy of the middle 80% of its filled states, over all its element's atoms, and its marks are the means around their 10% and 90% points. Its count includes its share of the bonds, so a formally empty shell has one too.", "Energies are from the valence-band top, and states are counted down to −12 eV, or −17 for Ti 3d and S 3p. A shell may have gaps between its marks, so its centre is a mean and needn't be a level. Weight in a distant band can pull a mark far out, and the centre too.", "The shares of the highest filled and the lowest empty state are means over any states that are degenerate with them. Those within 0.3 eV can differ, since a flatter band nearby can outweigh that state.", "The rest of the states lies in shells that aren't named, such as most elements' outer s, or in no orbital, as between the atoms. Most metals' empty p shells aren't projected on, so their neighbours' counts and shares take in part of that weight.", "The remaining notes are on the crystal's structure and ground state.", "r²SCAN+rVV10 can choose the wrong magnetic order, or give one to a crystal that really has none."], "caution": "The crystal's structure or ground state is in some doubt; see the notes after the results.", "values": {"filled_shells": {"Mn 3d": {"electrons_per_atom": 5.2, "centre_eV": -3.69, "lower_mark_eV": -5.2, "upper_mark_eV": -2.1}, "Ti 3d": {"electrons_per_atom": 2.6, "centre_eV": null, "lower_mark_eV": null, "upper_mark_eV": -1.7}, "S 3p": {"electrons_per_atom": 4.5, "centre_eV": -3.11, "lower_mark_eV": -5.0, "upper_mark_eV": -1.2}}, "shares_within_0.3_eV_of_the_valence_band_top_percent": {"S 3p": 93, "Ti 3d": 4, "Mn 3d": 1, "the rest": 2}, "shares_within_0.3_eV_of_the_conduction_band_bottom_percent": {"Ti 3d": 77, "S 3p": 16, "Mn 3d": 1, "the rest": 5}, "shares_of_the_highest_filled_state_percent": {"S 3p": 99, "the rest": 1}, "shares_of_the_lowest_empty_state_percent": {"Ti 3d": 80, "S 3p": 13, "Mn 3d": 2, "the rest": 5}, "other_spins_edge_below_the_valence_band_top_eV": 0.01, "other_spins_edge_above_the_conduction_band_bottom_eV": 0.0, "top_and_bottom_have_opposite_spins": true}, "structure": {"cell": {"a": 3.395, "c": 17.052}, "sites": [["Mn", "1a", 0, 0, 0], ["Ti", "2c", 0, 0, 0.3312], ["S", "2d", "1/3", "2/3", 0.0756], ["S", "2d", "1/3", "2/3", 0.414], ["S", "2d", "1/3", "2/3", 0.7516]], "relaxed_in": "r²SCAN+rVV10", "starting_structure": "a calculated one, made by putting other elements into a structure from the Materials Project or the Crystallography Open Database and relaxing it with the learned potential PET-OMat"}, "ground_state": {"method": "r²SCAN+rVV10", "program": "our DFT code", "energy_above_hull_meV_per_atom": 1, "magnetic_order": "ferromagnetic", "kind_of_order_is_decided_in_this_method": false}, "notes_on_the_results": {"notes": ["Part of Ti 3d lies far down, among the s bands, which pull its lower mark down to −8.3 eV, and can pull its centre too, which comes out at −3.33 eV, so neither is given as a value.", "The remaining notes are on the crystal's structure and ground state.", "The magnetic order is undecided, since the lowest states are too close to rank with confidence.", "Calculated moments can open a gap as narrow as this crystal's in one that is really a metal, as r²SCAN's do in TaSe₂, though a real gap may also be wider."]}, "run_times": {"this_property": ["Our DFT code, r²SCAN+rVV10 single point with density of states (9 atoms, 300 k-points, 1,444-point k-mesh for the density of states, spin-polarised): 29 s on 16 vCPUs (AMD EPYC)."]}}